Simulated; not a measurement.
{"material": "amorphous Zr₅₄Cu₂₈Al₁₈", "nominal_atomic_percent": {"Al": 18.0, "Cu": 28.0, "Zr": 54.0}, "how_its_cells_were_made": "The learned potential PET-MAD-S 1.6 cooled 6 melts of about 100 atoms (starting temperature 2100 to 2300 K) at 24 to 26 K/ps, with its pressure corrected to DFT's, to 45% of their starting temperature, and then to 300 K in a few ps. VASP, in r²SCAN at one k-point, without spin, then relaxed each glass's atoms and volume at 0 K. So fast a quench leaves more disorder than a real glass has, and the composition may really crystallise or unmix.", "cell": "Number 4 of 6. One cell's values scatter about the glass's.", "atoms_in_the_cell": {"Al": 18, "Cu": 28, "Zr": 54}, "structure": {"method": "A learned potential's quench, relaxed in r²SCAN by VASP.", "cubic_cell_side_angstrom": 12.31, "positions_angstrom": {"Al": [[2.48, 1.24, 4.79], [9.55, 11.89, 5.22], [0.03, 11.85, 1.7], [3.72, 3.81, 1.52], [1.24, 5.48, 10.73], [2.02, 3.21, 11.87], [2.51, 2.82, 7.15], [3.34, 9.33, 2.78], [10.61, 9.13, 4.67], [8.56, 9.22, 7.48], [8.15, 3.7, 8.45], [5.64, 6.29, 6.22], [10.98, 3.89, 2.78], [4.86, 11.93, 10.98], [11.86, 7.27, 11.89], [5.97, 7.77, 10.47], [11.74, 12.21, 9.44], [4.54, 11.57, 8.23]], "Cu": [[10.59, 4.16, 8.47], [10.42, 1.74, 4.29], [8.53, 3.18, 3.63], [10.34, 9.0, 0.46], [9.28, 5.54, 3.52], [9.29, 4.58, 10.48], [4.55, 1.3, 3.53], [7.11, 10.28, 2.35], [10.82, 6.37, 1.57], [11.21, 6.07, 9.8], [3.0, 4.08, 9.48], [7.95, 9.54, 0.14], [5.86, 4.79, 0.88], [7.88, 2.58, 11.76], [1.77, 9.97, 4.64], [6.32, 2.87, 4.62], [4.89, 11.37, 2.38], [9.2, 11.83, 8.55], [2.86, 9.62, 7.42], [1.74, 7.49, 3.33], [2.33, 11.78, 3.01], [6.61, 7.06, 0.74], [7.35, 4.52, 6.1], [3.27, 5.12, 6.68], [3.97, 1.7, 8.79], [1.8, 5.65, 4.82], [0.96, 10.4, 8.9], [8.19, 9.89, 4.68]], "Zr": [[10.59, 7.18, 7.2], [7.16, 0.26, 3.76], [6.72, 4.94, 10.67], [0.68, 5.26, 7.39], [10.48, 8.99, 9.74], [5.93, 8.59, 4.08], [3.57, 9.53, 10.07], [4.94, 2.65, 11.26], [10.05, 4.22, 5.89], [9.71, 1.58, 1.52], [4.18, 6.56, 2.26], [7.07, 10.32, 9.83], [8.33, 7.16, 5.46], [2.31, 7.97, 0.16], [5.29, 9.42, 0.5], [8.21, 1.85, 6.4], [3.41, 7.73, 5.41], [2.27, 0.41, 10.24], [6.58, 5.38, 3.56], [12.22, 1.25, 11.88], [12.26, 11.95, 4.51], [11.29, 1.39, 7.0], [8.84, 7.15, 11.41], [1.01, 7.88, 9.3], [7.77, 6.52, 8.39], [7.05, 11.47, 6.69], [1.77, 12.2, 7.14], [0.22, 10.21, 11.52], [5.62, 8.95, 7.26], [6.73, 1.18, 9.2], [5.35, 3.95, 7.99], [2.56, 10.9, 0.46], [0.5, 3.2, 4.99], [11.16, 10.55, 7.18], [0.47, 2.81, 9.35], [4.19, 11.05, 5.1], [3.71, 1.05, 0.98], [11.64, 6.38, 4.28], [9.67, 11.43, 11.49], [1.1, 2.23, 2.34], [8.6, 4.72, 1.07], [3.88, 6.78, 8.65], [5.06, 1.38, 6.31], [3.72, 3.86, 4.37], [3.94, 5.82, 11.6], [0.1, 9.1, 2.28], [6.42, 2.57, 1.93], [9.73, 10.91, 2.36], [0.71, 8.35, 6.29], [1.31, 5.37, 1.75], [8.64, 7.9, 2.44], [9.79, 1.9, 10.04], [7.08, 0.08, 0.34], [11.35, 4.07, 12.13]]}}, "density": {"method": "The volume that VASP's r²SCAN gave after the learned potential's quench.", "known_error": "Against 31 measured amorphous metals it was 3% high on average, and its root-mean-square error in a change was 9%.", "g_per_cm3": 6.4}, "resistivity": {"method": "Calculated by the Kubo–Greenwood formula, in r²SCAN without spin, by our plane-wave PAW DFT code, at 500 eV on a shifted 3×3×3 mesh. The formula's delta function is broadened to a half-width of 0.1 eV at 1/e of its height. The conductivity is averaged over the axes. The structure is VASP's relaxed one, with no thermal motion, so the temperature enters only by the Fermi function. Spin–orbit coupling, localisation beyond the cell, and a real sample's impurities, voids and surfaces are left out.", "known_error": "It narrowly missed our bar on 93 measured amorphous metals with under 40% of Mn, Fe and Co. It was about 10% low on average, and the root-mean-square error of the logarithm was 26% (32% among films), against 53% for one constant. By a split made afterwards, the 71 that are based on transition metals give 21% against 28%, with 83% of clearly different pairs in the right order, where our bar is 85%. All ten that measure over 300 µΩ cm came out at 0.4 to 0.7 of that. Only one of the 93 held nitrogen, and none was a boride or phosphide of an early transition metal.", "cautions": ["Some of these results are doubtful; see the notes after them."], "at_300_k_microohm_cm": 175.0, "at_other_broadenings_microohm_cm": {"0.05 eV": 188.0, "0.2 eV": 170.0, "0.4 eV": 167.0}, "notes_on_the_results": {"cautions": ["In this cell, the program found no broadening at which the conductivity is level at 300 K.", "Among the checked alloys that were calculated at 100 to 200 µΩ cm, one constant did as well as this method (22%), so a small difference from another such alloy may not be real."]}}, "density_of_states": {"method": "Our sums over the same levels, in r²SCAN without spin, by our plane-wave PAW DFT code, each broadened by exp(−x²/s²) with s = 0.15 eV, and counting both spins.", "known_error": "It wasn't checked against measurements. A measured Sommerfeld coefficient is larger than the bare one, by the electrons' coupling to vibrations and spins.", "at_the_fermi_level_per_ev_and_atom": 0.82}, "run_times": ["r²SCAN ground state and Kubo–Greenwood sums in our DFT code (100 atoms): 395 s on 16 vCPUs (Intel Xeon)."]}